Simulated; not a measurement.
{"material": "amorphous SiO₂/largely crystalline HfO₂ with an oxide layer of 50% Dy and 50% Nd", "family": "dipole layers between amorphous silica and largely crystalline hafnia", "design": {"dopant": "Dy", "codopant": "Nd", "share": 50}, "added_cations_1e14_per_cm2": {"Dy": 3.63, "Nd": 3.63}, "method": "Learned potentials made this structure. NEP89 quenched the two films, and PET-MAD relaxed them, and then, with every mass set to 25 u, melted the middle of the stack at 5000 K, held it at 3200 K for 4.5 ps, cooled it to 1400 K in 9 ps and then to 100 K, and relaxed it. r²SCAN in our DFT code at 500 eV (PAW, Γ point, dipole correction) then relaxed it for up to 12 steps, towards 0.12 eV/Å. Atoms tagged 0 stayed where the potentials put them, and those tagged 2 moved as one body. The undoped stacks' and crystalline oxides' values were calculated beforehand in our DFT code, with the same PAW files. A threshold shift is the vacuum step of a blank, which is the same stack with a layer of HfO₂, less this stack's. The learned potential is poor for open 4f shells, so it melted Y in place of Dy, and only the DFT relaxation tells the two apart. There Dy is trivalent, with its 4f electrons held in the core, so their levels are left out of the gap. The learned potential is poor for open 4f shells, so it melted La in place of Nd, and only the DFT relaxation tells the two apart. There Nd is trivalent, with its 4f electrons held in the core, so their levels are left out of the gap.", "check_against_measurements": "This method missed its check: for six elements, differences between mean shifts were 0.32 V off, where 0.25 was allowed and predicting no change gives 0.44. That supports a large change's direction, and not its size. The other quantities are unchecked. Measured with Dy alone, in other stacks: about −0.25 V from a 1 nm cap, of which an unknown share reached the interface (Van Elshocht et al., Journal of Vacuum Science and Technology B 27, 209, 2009). No measured shift was compared for Nd.", "limits": "There is no silicon channel, gate metal or fixed charge, and the layer was put at the interface by hand. The potentials have no explicit long-range electrostatics. PET-MAD's energies favour large dipoles more than r²SCAN's do, so it probably exaggerates differences between layers. The slab's free faces can set its gap. The melt's height is fixed by an assumed volume for each oxide, which the added thickness mostly repeats.", "note": "This is one small glass. Its step scatters from glass to glass by 0.6 to 1.2 V, depending on the layer, so only the mean of many is a prediction. A state's shares are as our DFT code divides it among the atoms, and another division would give other shares.", "caution": "Some of these results are doubtful; see the notes after them.", "zero_of_the_shifts": "The blank only adds HfO₂ to HfO₂, which should shift nothing, yet its vacuum step lies 0.26 ± 0.05 V from that of the stack with no layer, for an unknown cause. So the zero of these shifts is unsure by about that much, and those from the blank were mostly more negative than the measured ones.", "threshold_shift_of_all_cells_V": {"mean": -0.592, "standard_error": 0.069, "cells": 128, "mean_from_the_stack_with_no_layer": -0.327}, "r2SCAN": {"vacuum_step_hafnia_less_silica_eV": -1.381, "slab_gap_eV": 3.487, "highest_filled_state_shares": {"Si": 0.02, "O": 0.95, "Hf": 0.0, "Nd": 0.02, "Dy": 0.01}, "lowest_empty_state_shares": {"Si": 0.0, "O": 0.4, "Hf": 0.56, "Nd": 0.03, "Dy": 0.01}, "threshold_shift_V": -0.147, "largest_force_left_eV_per_angstrom": 0.264, "dopants": {"Dy": {"effective_coordination_number": 5.34, "oxygen_bond_angstrom": 2.245, "share_of_its_oxygens_on_Si": 0.6, "share_of_its_oxygens_on_Hf": 0.35}, "Nd": {"effective_coordination_number": 5.47, "oxygen_bond_angstrom": 2.403, "share_of_its_oxygens_on_Si": 0.5, "share_of_its_oxygens_on_Hf": 0.6}}, "Si_O_Si_bridges": 39, "oxygens_on_one_Si": 18, "O_O_bonds": 0}, "structure_from_the_learned_potentials": {"cell_angstrom": [10.5, 10.5, 29.0], "elements": "Si O O O O O O O O O Si O Si O O Si Si Si O O O O Si O O O O O Si O O Si O O O Si Si O O O O O O O O Si O Si O O Si Si Si O Si Si Si Si O O Si O O Si O O O Si O O Si O O O Hf Hf Hf O O Hf Hf O O O O Hf O O O Hf O O Hf O O O Hf O O Hf Hf Hf O Hf O O O O Hf O Hf O O O Hf Hf O O O O Hf O Hf O Hf O O O O Hf O O O O O O O Hf O O O O Hf Hf O O Nd O Dy O O O Dy Nd O Nd O Nd Dy Dy O O O O", "tags": "10111111100010110000100100100100111111000100100010111111100011001100011121121111111122221112121212122121122122222111212221212212122211211121122211111111111111111111", "positions_angstrom": [[7.034, 5.749, 17.022], [1.604, 3.578, 8.447], [9.019, 1.499, 9.659], [0.333, 6.469, 14.068], [8.672, 5.664, 16.808], [7.944, 9.696, 9.71], [6.327, 10.398, 15.641], [7.58, 4.626, 11.051], [5.401, 9.271, 10.367], [5.848, 6.997, 8.81], [1.526, 3.075, 6.914], [8.261, 9.441, 5.183], [6.804, 1.358, 16.142], [1.726, 1.472, 6.849], [2.623, 8.191, 12.163], [2.21, 7.307, 10.953], [8.939, 3.014, 5.829], [4.393, 4.19, 6.856], [9.164, 0.213, 7.306], [5.529, 4.785, 5.798], [4.588, 1.223, 10.315], [5.599, 0.946, 6.011], [9.341, 0.075, 5.688], [0.202, 4.126, 13.027], [7.541, 5.536, 7.367], [2.897, 3.779, 6.25], [4.411, 1.156, 13.078], [0.413, 10.182, 5.426], [8.28, 0.438, 8.626], [8.578, 8.32, 14.711], [4.138, 5.215, 8.089], [7.196, 8.347, 5.815], [10.041, 4.642, 10.079], [7.238, 8.614, 12.209], [0.362, 10.387, 9.982], [9.983, 0.922, 10.872], [1.422, 9.416, 9.298], [1.462, 5.957, 11.606], [1.435, 9.415, 7.666], [3.192, 10.084, 5.778], [8.231, 4.339, 5.126], [9.316, 6.246, 11.998], [5.116, 2.912, 7.552], [6.744, 0.899, 8.341], [8.356, 6.697, 9.574], [7.1, 5.345, 5.808], [7.702, 2.66, 6.853], [7.386, 6.855, 8.311], [2.851, 9.871, 9.908], [7.171, 6.848, 5.127], [0.205, 5.766, 12.659], [4.673, 6.025, 9.341], [5.289, 1.453, 11.776], [3.494, 9.24, 19.378], [4.373, 10.26, 9.6], [8.844, 5.524, 10.588], [6.898, 9.566, 10.972], [1.708, 10.411, 6.41], [7.702, 8.119, 7.344], [9.097, 1.572, 5.037], [1.161, 2.71, 12.855], [6.656, 0.532, 11.784], [4.488, 10.1, 8.007], [6.295, 1.896, 7.15], [1.16, 7.918, 9.866], [5.762, 2.984, 12.015], [5.653, 8.899, 5.833], [4.717, 10.113, 6.398], [10.487, 3.394, 6.34], [3.421, 6.742, 10.038], [6.085, 4.521, 11.6], [5.108, 4.881, 10.38], [4.686, 6.022, 23.963], [0.784, 6.351, 16.562], [2.765, 5.75, 16.938], [6.125, 9.525, 22.436], [1.096, 0.538, 15.893], [1.237, 4.254, 18.16], [10.303, 9.633, 16.766], [7.467, 0.611, 19.706], [2.256, 7.762, 19.875], [3.172, 6.199, 19.006], [6.544, 2.538, 20.103], [6.12, 5.992, 20.374], [2.245, 6.024, 23.911], [0.875, 2.524, 22.431], [9.937, 9.523, 23.962], [5.01, 0.774, 22.145], [8.022, 1.687, 15.137], [5.15, 2.696, 18.292], [9.211, 3.836, 19.094], [10.259, 7.774, 22.148], [10.397, 8.013, 15.38], [5.012, 7.773, 22.149], [5.728, 5.333, 12.932], [10.261, 4.274, 22.147], [0.087, 2.49, 18.636], [2.245, 2.524, 23.904], [1.145, 9.667, 20.379], [8.791, 4.272, 23.54], [6.128, 2.523, 22.441], [7.508, 4.492, 19.881], [9.937, 6.023, 23.962], [7.123, 7.694, 19.749], [4.324, 0.88, 18.292], [5.011, 4.272, 22.148], [2.286, 0.771, 21.949], [0.56, 2.107, 11.414], [0.876, 6.024, 22.436], [2.245, 9.527, 23.909], [3.538, 4.271, 23.537], [7.496, 2.526, 23.918], [7.539, 4.269, 21.956], [5.561, 2.466, 16.159], [2.585, 4.273, 19.752], [10.361, 9.722, 18.787], [7.538, 0.779, 21.956], [1.26, 2.578, 20.263], [7.538, 7.773, 21.955], [4.686, 9.523, 23.96], [3.539, 0.772, 23.534], [8.553, 6.293, 19.821], [6.125, 6.022, 22.438], [0.923, 9.45, 14.529], [3.54, 7.772, 23.538], [7.495, 9.527, 23.909], [6.608, 4.473, 18.046], [2.288, 4.275, 21.95], [1.391, 0.712, 18.251], [8.79, 7.773, 23.538], [9.939, 2.522, 23.96], [10.259, 0.773, 22.144], [7.024, 1.263, 17.818], [6.643, 7.175, 17.833], [4.686, 2.521, 23.963], [3.788, 2.623, 19.97], [3.417, 7.474, 16.466], [2.851, 0.686, 19.711], [7.496, 6.024, 23.911], [6.253, 9.557, 20.28], [1.121, 5.894, 20.39], [2.288, 7.773, 21.954], [0.876, 9.524, 22.435], [8.791, 0.773, 23.539], [0.08, 2.243, 16.639], [2.584, 3.297, 12.416], [4.381, 3.552, 14.312], [2.57, 4.505, 15.33], [1.514, 3.992, 10.375], [9.322, 0.365, 12.198], [0.676, 7.893, 18.667], [8.469, 9.196, 19.185], [7.953, 10.332, 13.8], [3.403, 9.553, 13.729], [9.403, 1.028, 19.406], [4.704, 9.23, 17.009], [2.975, 0.118, 15.877], [0.072, 4.258, 15.546], [6.66, 7.128, 13.95], [10.232, 5.908, 18.567], [1.04, 1.874, 14.2], [5.121, 8.387, 14.466], [6.263, 5.666, 15.622], [3.809, 4.087, 17.865]]}, "structure_after_r2SCAN": {"cell_angstrom": [10.5, 10.5, 29.0], "elements": "Si O O O O O O O O O Si O Si O O Si Si Si O O O O Si O O O O O Si O O Si O O O Si Si O O O O O O O O Si O Si O O Si Si Si O Si Si Si Si O O Si O O Si O O O Si O O Si O O O Hf Hf Hf O O Hf Hf O O O O Hf O O O Hf O O Hf O O O Hf O O Hf Hf Hf O Hf O O O O Hf O Hf O O O Hf Hf O O O O Hf O Hf O Hf O O O O Hf O O O O O O O Hf O O O O Hf Hf O O Nd O Dy O O O Dy Nd O Nd O Nd Dy Dy O O O O", "tags": "10111111100010110000100100100100111111000100100010111111100011001100011121121111111122221112121212122121122122222111212221212212122211211121122211111111111111111111", "positions_angstrom": [[7.548, 6.467, 16.954], [1.604, 3.578, 8.447], [8.991, 1.524, 9.649], [0.285, 6.533, 14.129], [9.201, 6.654, 16.771], [8.01, 9.643, 9.576], [6.616, 10.724, 15.889], [7.742, 4.518, 10.843], [5.465, 9.228, 10.294], [5.848, 6.997, 8.81], [1.526, 3.075, 6.914], [8.261, 9.441, 5.183], [7.154, 1.73, 16.079], [1.726, 1.472, 6.849], [3.06, 8.27, 12.136], [2.332, 7.441, 11.044], [8.939, 3.014, 5.829], [4.393, 4.19, 6.856], [9.164, 0.213, 7.306], [5.529, 4.785, 5.798], [4.661, 1.203, 10.305], [5.599, 0.946, 6.011], [9.341, 0.075, 5.688], [0.405, 4.227, 13.064], [7.541, 5.536, 7.367], [2.897, 3.779, 6.25], [4.615, 1.162, 13.092], [0.413, 10.182, 5.426], [8.28, 0.438, 8.626], [8.906, 8.59, 14.516], [4.138, 5.215, 8.089], [7.196, 8.347, 5.815], [10.295, 4.876, 10.122], [7.551, 8.428, 11.854], [0.418, 10.52, 9.945], [10.03, 1.047, 10.854], [1.451, 9.502, 9.308], [1.488, 6.204, 11.763], [1.435, 9.415, 7.666], [3.192, 10.084, 5.778], [8.231, 4.339, 5.126], [9.251, 6.194, 12.069], [5.116, 2.912, 7.552], [6.744, 0.899, 8.341], [8.396, 6.702, 9.544], [7.1, 5.345, 5.808], [7.702, 2.66, 6.853], [7.386, 6.855, 8.311], [2.895, 9.917, 9.897], [7.171, 6.848, 5.127], [0.204, 5.844, 12.698], [4.694, 6.009, 9.352], [5.426, 1.388, 11.722], [3.972, 9.75, 19.279], [4.423, 10.248, 9.595], [8.951, 5.557, 10.548], [6.998, 9.478, 10.838], [1.708, 10.411, 6.41], [7.702, 8.119, 7.344], [9.097, 1.572, 5.037], [1.336, 2.836, 12.678], [6.744, 0.416, 11.692], [4.488, 10.1, 8.007], [6.295, 1.896, 7.15], [1.242, 8.042, 9.994], [5.928, 2.924, 11.897], [5.653, 8.899, 5.833], [4.717, 10.113, 6.398], [10.487, 3.394, 6.34], [3.328, 6.558, 10.052], [6.295, 4.463, 11.518], [5.215, 4.926, 10.414], [5.239, 6.533, 23.836], [1.465, 6.719, 16.401], [3.464, 6.297, 16.659], [6.678, 10.036, 22.309], [1.487, 0.753, 15.701], [1.774, 4.63, 17.97], [10.605, 10.007, 16.659], [7.982, 1.134, 19.599], [2.7, 8.279, 19.747], [3.604, 6.851, 18.651], [7.068, 3.074, 19.988], [6.675, 6.5, 20.26], [2.797, 6.535, 23.785], [1.427, 3.035, 22.304], [10.49, 10.034, 23.836], [5.563, 1.286, 22.018], [8.206, 1.874, 14.894], [5.674, 3.201, 18.198], [9.763, 4.345, 18.903], [10.812, 8.285, 22.021], [10.611, 8.237, 15.384], [5.564, 8.284, 22.023], [6.079, 5.212, 12.923], [10.813, 4.786, 22.02], [0.596, 2.934, 18.454], [2.797, 3.035, 23.777], [1.636, 10.14, 20.257], [9.343, 4.783, 23.413], [6.68, 3.034, 22.314], [8.081, 5.02, 19.738], [10.49, 6.534, 23.836], [7.663, 8.221, 19.665], [4.798, 1.395, 18.202], [5.563, 4.783, 22.022], [2.839, 1.282, 21.822], [0.625, 2.268, 11.316], [1.428, 6.536, 22.31], [2.797, 10.038, 23.783], [4.091, 4.782, 23.41], [8.048, 3.037, 23.792], [8.091, 4.78, 21.829], [5.926, 2.868, 16.05], [3.104, 4.776, 19.546], [10.828, 10.208, 18.648], [8.091, 1.29, 21.829], [1.812, 3.042, 20.096], [8.09, 8.284, 21.828], [5.238, 10.034, 23.833], [4.091, 1.283, 23.408], [9.11, 6.813, 19.664], [6.677, 6.533, 22.312], [1.356, 9.511, 14.538], [4.092, 8.283, 23.411], [8.048, 10.038, 23.783], [7.224, 5.108, 17.914], [2.841, 4.786, 21.824], [1.862, 1.136, 18.128], [9.342, 8.284, 23.412], [10.491, 3.033, 23.833], [10.812, 1.284, 22.018], [7.516, 1.868, 17.722], [6.988, 7.823, 17.791], [5.238, 3.032, 23.836], [4.309, 3.151, 19.848], [4.03, 7.977, 15.908], [3.309, 1.234, 19.602], [8.048, 6.536, 23.785], [6.753, 10.078, 20.165], [1.718, 6.379, 20.233], [2.84, 8.284, 21.827], [1.428, 10.035, 22.308], [9.343, 1.284, 23.412], [0.537, 2.564, 16.49], [2.746, 3.46, 12.207], [4.712, 3.488, 14.092], [3.212, 4.809, 15.218], [1.835, 4.363, 10.27], [9.391, 0.489, 12.184], [1.137, 8.382, 18.52], [8.956, 9.736, 19.107], [7.88, 10.403, 13.768], [3.87, 9.427, 13.902], [9.906, 1.535, 19.311], [5.08, 9.673, 17.15], [3.373, 0.35, 15.815], [0.976, 4.551, 15.43], [7.234, 7.2, 13.669], [10.805, 6.356, 18.386], [1.468, 2.036, 14.054], [6.045, 8.913, 13.975], [6.771, 6.27, 15.589], [4.395, 4.676, 17.819]]}, "notes_on_the_results": {"known_limit": "Where our DFT code holds a lanthanide's 4f shell in the core, it uses pslibrary's PAW files with an added f projector. That projector was set by agreement with VASP, so a repeat in VASP isn't wholly independent. "}, "run_times": ["melt and quench of 2 cells with the learned potential PET-MAD, 64 runs (164 atoms): 3,372 to 6,911 s each on 4 vCPUs (AMD EPYC).", "r²SCAN relaxation in our DFT code, 128 runs (164 atoms): 130 to 1,704 s each on 16 vCPUs (AMD EPYC, Intel Xeon).", "HSE06 single point in our DFT code, 4 runs (164 atoms): 450 to 790 s each on 16 vCPUs (AMD EPYC)."]}